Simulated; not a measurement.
{"property": "formation energy and charge levels of a defect in a 2D semiconductor or insulator", "host": "monolayer MoTe₂ (2H)", "formula": "MoTe2", "defect": "an adatom of Re", "symbol": "Re_ad", "series": ["Adatoms on monolayer MoTe₂, with what is put in changing", "Monolayers with Re as an adatom, with the host changing"], "method": "Plane-wave PAW DFT in our DFT code, on a free-standing monolayer that repeats only in its plane, with no symmetry and no vibrations. r²SCAN+rVV10 made 118 rough relaxations in a cell of 36 sites at one k-point, from different sites, remade bonds, random moves and net spins, and from the lowest neutral shapes among 120 relaxations in a learned potential. The search had no starts from the learned potential PET-MAD. In 3,051 other cases its starts gave a neutral form over 0.1 eV (4% of a typical gap) below the other first starts' in 1.0%, and such a form of another defect in 2.4%. That test covered only neutral states. r²SCAN+rVV10 relaxed the lowest few at each charge in the main cell of 108 sites at Γ, and HSE06, which has no dispersion here, relaxed the lowest few of those, and each charge's shape at the next. r²SCAN+rVV10 also tried HSE06's lowest. rev-vdW-DF2 relaxed only r²SCAN+rVV10's lowest, or failing that HSE06's. Each of these three functionals has its own lattice, which is held. Forces were brought under 0.025 eV/Å. The charges from −2 to +2 were tried. The screened hybrid is a single point on HSE06's structure. It is r²SCAN with a share of exact exchange that follows the sheet's calculated screening, from 5% at short range to 100% at long range. Spin–orbit coupling is only in the values that name it, which are single points with any moment along the normal. Each listed charge's lowest state in the main cell was tested by our DFT code's search for lower electronic states. A charged cell is corrected to a lone defect by our own form of the dielectric-slab correction (after Komsa and others, Phys. Rev. X 4, 031044), with r²SCAN+rVV10's static polarisabilities and the far atoms' potentials.", "lab_check_and_known_error": "This kind missed its lab check for levels, sites and ionisation energies, and passed it for the type of doping. The levels were measured by tunnelling in Mo and W dichalcogenides on substrates, while these sheets are free, and are themselves uncertain by 0.1 to 0.35 eV. With spin–orbit shifts added, HSE06's one-electron levels missed 21 measured depths by 0.30 eV on average (14% of the gap, against a mark of 10%), mostly by being shallower, and ordered 87% of clearly different pairs rightly. Its charge transition levels missed 12 by 0.29 eV (15%), the screened hybrid's by 0.27 (14%), and both ordered only 55% rightly. HSE06 had the measured type of doping in 24 of 26 cases, and the site, shape or spin in 10 of 14, some of them measured on thicker crystals, and two hosts' ionisation energies missed by 3% on average. Before doubtful measurements were set aside those were 25 of 29, 10 of 15 and, for three hosts, 6%. No formation energy was checked against a measurement. In r²SCAN+rVV10, and mostly in Mo and W dichalcogenides, a cell about twice as large moved formation energies and levels by 0.02 eV on average (under 1% of the mean energy or gap), though a shallow carrier's can move by 0.2. In that functional VASP repeated 49 formation energies to 0.02 eV on average (0.7% of their mean size), and 99 levels to under 0.01 eV (0.3% of the gap). In 59 cases from across this kind, a search with three times the starts found an HSE06 state that was over 0.1 eV lower (4% of a typical gap) at 10 of 195 charges, by up to 0.85 eV, though at none in a Mo or W dichalcogenide.", "definitions": "A defect counts as named while its guests stay near their sites and no other atom leaves its own by most of a bond. Other defects of the same atoms, such as swaps, weren't searched in full. Charge transition levels are thermodynamic, between the lowest shapes and spins found at each charge, and include the weakly screened energy of charging a sheet in vacuum. Of the band gaps, only the screened hybrid's and G₀W₀'s have that energy too, so a level just beyond another method's edge (a negative depth) can be inside a free sheet's gap. The screened hybrid's depths can be a few tenths of an eV too large, as its gap is mostly wider than G₀W₀'s and lacks spin–orbit coupling. A substrate or a dielectric would narrow the gap, and make donors and acceptors shallower. A carrier spreads over the cell if its mean weight on the outer half of the atoms is over 60% of that on all. A charge that is only such a carrier isn't counted, and a method that doesn't hold a charge has no value for its levels. A defect that is positive at mid-gap acts as a donor, and one that is negative as an acceptor, while a neutral one may still be a deep trap. There two charges are given where a level lies within 0.1 eV, and a neutral defect's spread carrier counts as given up. The screening length is 2π times the in-plane polarisability. One-electron levels are Kohn–Sham eigenvalues above that method's valence band, aligned by the far atoms with no charge correction. They're among the ten bands on either side of the last filled one, less those that spread over the cell. Without spin or spin–orbit coupling each holds two electrons. HSE06's solid reservoirs have r²SCAN+rVV10's cells, which are scaled to its own minimum unless they hold layers, chains or molecules. In a limit that is rich in one of the host's elements, the monolayer sets the other's, and no further compound is considered. A method in which the monolayer is unstable against its elements has no such limits. Heights count from the bent sheet, and nearest atoms are in Å from the defect's middle, with z along the normal. Moments are Hirshfeld's. A small v is a vacancy.", "notes": ["HSE06 suits metals poorly, so its formation energies that rest on metallic Re are less sure, though the levels don't rest on that. In HSE06, r²SCAN+rVV10 and rev-vdW-DF2 that metal has a cohesion of about 6.8, 8.0 and 8.1 eV an atom.", "In HSE06 and r²SCAN+rVV10 neutral Re_ad is metastable, since the same atoms are lower as another defect, which is described at the end. No barrier between them was calculated, and no other neutral value is of that form.", "In HSE06 the level to the charge +2 lies well inside the valence band, and isn't listed.", "In HSE06 the level to the charge -2 lies well inside the conduction band, and isn't listed."], "host_values": {"lattice_constants_Å": {"HSE06": [3.512], "r²SCAN+rVV10": [3.54], "rev-vdW-DF2": [3.538]}, "bonds_in_HSE06_Å": {"Mo–Te": [2.7]}, "band_gap_eV": {"HSE06": 1.57, "screened hybrid": 1.9, "r²SCAN+rVV10": 1.17, "rev-vdW-DF2": 1.11, "r²SCAN+rVV10 with spin–orbit coupling": 1.04, "G₀W₀ from r²SCAN, on HSE06's structure": 1.67}, "valence_band_from_the_vacuum_eV": {"HSE06": -5.22, "screened hybrid": -5.4, "r²SCAN+rVV10": -5.08, "rev-vdW-DF2": -5.08, "r²SCAN+rVV10 with spin–orbit coupling": -4.95}, "static_screening_length_in_r²SCAN+rVV10_Å": 67.6, "carriers_trapped_by_the_perfect_sheet": {"about": "In the same cells and methods, the sheet with no defect was searched for a pair of holes or of electrons that traps itself, from joined atoms and broken bonds, and in HSE06 for a single carrier, from a few distortions. A positive depth means that they are lower trapped than in the band, and a negative one that the state is metastable. No barrier to trapping was calculated, and none of this was checked against a measurement.", "states": [{"carriers": "an electron", "structure_in_HSE06": "No bond is made or broken. The largest moment is 0.78 μB, on Mo.", "transition": "(0/-1)", "below_the_conduction_band_eV": {"HSE06": -0.06, "screened hybrid": 0.02}}, {"carriers": "two electrons", "structure_in_HSE06": "No bond is made or broken. The largest moment is 0.80 μB, on Mo.", "transition": "(0/-2)", "below_the_conduction_band_eV": {"HSE06": -0.33, "screened hybrid": -0.24}}]}, "formation_energy_eV_per_formula_unit": {"HSE06": -1.0, "r²SCAN+rVV10": -0.66, "rev-vdW-DF2": -0.53}}, "formation_energy_when_neutral_eV": {"caution": "Some of these results are doubtful; see the notes after them.", "from hcp Re": {"HSE06": 6.28, "r²SCAN+rVV10": 6.45, "rev-vdW-DF2": 6.52}, "notes_on_the_results": {"caution": ["At the charge 0 the same atoms were 3.4 eV lower as another defect, in HSE06, which isn't counted."]}}, "energy_released_as_the_free_neutral_atom_joins_the_sheet_eV": {"HSE06": 0.56, "r²SCAN+rVV10": 1.51, "rev-vdW-DF2": 1.56}, "charge_with_the_Fermi_level_at_mid_gap": {"HSE06": "+1 or 0", "screened hybrid": "0", "r²SCAN+rVV10": "0", "rev-vdW-DF2": "0"}, "charges_stable_within_the_gap": {"HSE06": [1, 0, -1], "screened hybrid": [1, 0, -1]}, "charge_transition_levels": [{"transition": "(+1/0)", "caution": "Some of these results are doubtful; see the notes after them.", "from_the_vacuum_eV": {"HSE06": -4.5, "screened hybrid": -4.61, "r²SCAN+rVV10": -4.81, "rev-vdW-DF2": -5.24, "r²SCAN+rVV10 with spin–orbit coupling": -4.8}, "above_the_valence_band_eV": {"HSE06": 0.71, "screened hybrid": 0.79, "r²SCAN+rVV10": 0.27, "rev-vdW-DF2": -0.16, "r²SCAN+rVV10 with spin–orbit coupling": 0.15}, "below_the_conduction_band_eV": {"HSE06": 0.86, "screened hybrid": 1.11, "r²SCAN+rVV10": 0.9, "rev-vdW-DF2": 1.27, "r²SCAN+rVV10 with spin–orbit coupling": 0.89}, "notes_on_the_results": {"caution": ["At the charge 0 the same atoms were 3.4 eV lower as another defect, in HSE06, which isn't counted."]}}, {"transition": "(0/-1)", "caution": "Some of these results are doubtful; see the notes after them.", "from_the_vacuum_eV": {"HSE06": -3.9, "screened hybrid": -3.96, "r²SCAN+rVV10": -4.03, "rev-vdW-DF2": -4.2, "r²SCAN+rVV10 with spin–orbit coupling": -4.0}, "above_the_valence_band_eV": {"HSE06": 1.32, "screened hybrid": 1.44, "r²SCAN+rVV10": 1.05, "rev-vdW-DF2": 0.88, "r²SCAN+rVV10 with spin–orbit coupling": 0.94}, "below_the_conduction_band_eV": {"HSE06": 0.25, "screened hybrid": 0.46, "r²SCAN+rVV10": 0.12, "rev-vdW-DF2": 0.23, "r²SCAN+rVV10 with spin–orbit coupling": 0.09}, "notes_on_the_results": {"caution": ["At the charge 0 the same atoms were 3.4 eV lower as another defect, in HSE06, which isn't counted. At the charge -1 the same atoms were 2.9 eV lower as another defect, in HSE06, which isn't counted."]}}], "agreement_of_the_methods": "HSE06, r²SCAN+rVV10 and rev-vdW-DF2 agree on the sign of the formation energy from the elements, and span 0.24 eV, or 4% of the largest. HSE06, screened hybrid, r²SCAN+rVV10 and rev-vdW-DF2 agree on its charge at mid-gap, though a level lies close to there. From the vacuum, the 4 functionals' (+1/0) levels span 0.74 eV, or 47% of HSE06's gap. From the vacuum, the 4 functionals' (0/-1) levels span 0.30 eV, or 19% of HSE06's gap.", "states": [{"charge": 1, "method": "HSE06", "net_spin_μB": 6, "structure": "One Re lies 1.95 Å beyond the sheet's outer plane of atoms, in line with a site of Mo along the normal, with 3 Te at 2.87 Å.", "largest_moments_μB": ["Re 4.96", "Mo 0.18", "Te 0.11", "Te 0.11", "Te 0.11", "Mo 0.08", "Mo 0.08"], "Bader_charges_e": ["Re +0.40"], "one_electron_levels_in_the_gap_eV": {"HSE06": ["1.42: down, empty, 52% on Mo, 29% on Te, 19% on Re", "1.47 (×2): down, empty, 37% on Re, 36% on Mo, 27% on Te"], "r²SCAN+rVV10 with spin–orbit coupling": ["0.72: empty", "0.90: empty", "0.96: empty"]}, "charge_correction_eV": 0.69, "nearest_atoms": ["Re 0.00 0.00 3.78", "Te 0.00 2.10 1.82", "Te -1.82 -1.05 1.83", "Te 1.82 -1.05 1.83", "Mo 0.00 0.00 0.09"], "next_states_found": [{"higher_by_eV": {"HSE06": 0.17}, "net_spin_μB": 6, "structure": "One Re lies 2.12 Å beyond the sheet's outer plane of atoms, in a hollow, with 3 Te at 2.96 Å."}, {"higher_by_eV": {"HSE06": 0.25}, "net_spin_μB": 4, "structure": "One Re lies 1.35 Å beyond the sheet's outer plane of atoms, in line with a site of Mo along the normal, with 3 Te at 2.56 (×2) and 2.58 Å and 1 Mo at 3.06 Å."}]}, {"charge": 0, "method": "HSE06", "net_spin_μB": 3, "structure": "One Re lies 1.09 Å beyond the sheet's outer plane of atoms, in line with a site of Mo along the normal, with 3 Te at 2.52 (×2) and 2.55 Å and 1 Mo at 2.73 Å.", "largest_moments_μB": ["Re 2.20", "Mo 0.64", "Mo -0.15", "Mo -0.15", "Mo 0.08", "Mo 0.08", "Mo 0.07"], "Bader_charges_e": ["Re +0.03"], "one_electron_levels_in_the_gap_eV": {"HSE06": ["0.03 (×2): up, filled, 48% on Mo, 32% on Te, 21% on Re", "0.05: up, filled, 47% on Mo, 30% on Te, 23% on Re", "0.28: down, filled, 41% on Re, 32% on Mo, 27% on Te", "0.34: down, filled, 44% on Mo, 34% on Te, 23% on Re", "1.42: down, empty, 42% on Mo, 30% on Te, 28% on Re"], "r²SCAN+rVV10 with spin–orbit coupling": ["0.02: filled", "0.19 (×2): filled", "0.83: empty"]}, "nearest_atoms": ["Re 0.00 0.00 3.01", "Te 1.91 -1.32 2.03", "Te -0.19 2.32 2.03", "Te -2.02 -1.17 1.99", "Mo -0.10 -0.06 0.28", "Te 3.42 1.98 1.91"], "next_states_found": [{"higher_by_eV": {"HSE06": 0.1}, "net_spin_μB": 5, "structure": "One Re lies 1.58 Å beyond the sheet's outer plane of atoms, in line with a site of Mo along the normal, with 3 Te at 2.61 and 2.65 (×2) Å and 1 Mo at 3.31 Å."}, {"higher_by_eV": {"HSE06": 0.27}, "net_spin_μB": 1, "structure": "One Re lies 0.99 Å beyond the sheet's outer plane of atoms, in line with a site of Mo along the normal, with 3 Te at 2.52 Å and 1 Mo at 2.65 Å. Its moments are opposed (a broken-symmetry state), so this isn't a true gap between multiplets."}]}, {"charge": -1, "method": "HSE06", "net_spin_μB": 2, "structure": "One Re lies 1.08 Å beyond the sheet's outer plane of atoms, in line with a site of Mo along the normal, with 3 Te at 2.49 Å and 1 Mo at 2.73 Å.", "largest_moments_μB": ["Re 1.56", "Mo 0.59"], "Bader_charges_e": ["Re -0.11"], "one_electron_levels_in_the_gap_eV": {"HSE06": ["0.08 (×2): up, filled, 39% on Re, 31% on Te, 30% on Mo", "0.24: up, filled, 42% on Mo, 32% on Te, 26% on Re", "0.35 (×2): up, filled, 45% on Mo, 30% on Re, 25% on Te", "0.46: down, filled, 43% on Mo, 33% on Te, 23% on Re", "0.65 (×2): down, filled, 38% on Re, 35% on Mo, 27% on Te"], "r²SCAN+rVV10 with spin–orbit coupling": ["0.13: filled", "0.28 (×2): filled", "0.35: filled", "0.46: filled", "0.60: filled"]}, "charge_correction_eV": 0.63, "nearest_atoms": ["Re 0.00 0.00 3.00", "Te 0.00 2.30 2.03", "Te 1.99 -1.15 2.03", "Te -1.99 -1.15 2.03", "Mo 0.00 0.00 0.26"], "next_states_found": [{"higher_by_eV": {"HSE06": 0.33}, "net_spin_μB": 4, "structure": "One Re lies 1.30 Å beyond the sheet's outer plane of atoms, in line with a site of Mo along the normal, with 3 Te at 2.55 Å and 1 Mo at 2.96 Å."}]}], "lowest_neutral_shapes_of_the_search": [{"method": "r²SCAN+rVV10, roughly, in the small cell", "above_the_lowest_eV": 0.0, "net_spin_μB": 3, "structure": "One Re lies 1.03 Å beyond the sheet's outer plane of atoms, in line with a site of Mo along the normal, with 3 Te at 2.51 (×2) and 2.56 Å and 1 Mo at 2.72 Å."}, {"method": "r²SCAN+rVV10, roughly, in the small cell", "above_the_lowest_eV": 0.23, "net_spin_μB": 5, "structure": "One Re lies 1.51 Å beyond the sheet's outer plane of atoms, in line with a site of Mo along the normal, with 3 Te at 2.60 (×2) and 2.64 Å and 1 Mo at 3.25 Å."}, {"method": "r²SCAN+rVV10, roughly, in the small cell", "above_the_lowest_eV": 0.67, "net_spin_μB": 5, "structure": "One Re lies 2.10 Å beyond the sheet's outer plane of atoms, in a hollow, with 3 Te at 2.91 (×2) and 2.93 Å."}, {"method": "r²SCAN+rVV10, roughly, in the small cell", "above_the_lowest_eV": 1.16, "net_spin_μB": 3, "structure": "One Re lies 1.80 Å beyond the sheet's outer plane of atoms, in a hollow, with 3 Te at 2.58 and 2.76 (×2) Å."}], "the_same_neutral_atoms_as_another_defect": {"lower_by_eV": {"HSE06": 3.39, "r²SCAN+rVV10": 3.39}, "method": "HSE06", "net_spin_μB": 3, "structure": "One Re lies in the sheet's middle plane, in a hollow, with 3 Mo at 2.53 Å and 6 Te at 2.69 Å. Of the host's atoms, these have drawn together: Mo–Mo from 3.51 to 3.13 Å (×2) and Mo–Mo from 3.51 to 3.14 Å (×4)."}, "run_times": ["r²SCAN+rVV10 single point in our DFT code (36 atoms): 14 s on 4 vCPUs (AMD EPYC).", "r²SCAN+rVV10 rough relaxations of the search, up to eight in turn, in our DFT code, 23 runs (37 atoms): 84 to 6,316 s each on 4 vCPUs (AMD EPYC 9755).", "relaxations with a learned potential, and not DFT (37 atoms): 3 s on one shared H100.", "r²SCAN+rVV10 single point in our DFT code, 6 runs (108 to 109 atoms): 43 to 310 s each on 16 vCPUs (AMD EPYC, AMD EPYC 9755).", "r²SCAN+rVV10 relaxation in our DFT code, 18 runs (109 atoms): 221 to 860 s each on 16 vCPUs (AMD EPYC 9755, Intel Xeon 6975P-C).", "HSE06 single point in our DFT code (108 atoms): 14 s on one H100.", "HSE06 relaxation in our DFT code, 24 runs (109 atoms): 18 to 139 s each on one H100.", "r²SCAN+rVV10 search for a lower electronic state in our DFT code, 5 runs (109 atoms): 491 to 757 s each on 16 vCPUs (AMD EPYC 9755).", "HSE06 search for a lower electronic state in our DFT code, 7 runs (109 atoms): 45 to 84 s each on one H100.", "screened hybrid single point in our DFT code (108 atoms): 31 s on one H200.", "screened hybrid single point with a search for a lower electronic state in our DFT code, 5 runs (109 atoms): 116 to 216 s each on one H100.", "rev-vdW-DF2 single point in our DFT code (108 atoms): 26 s on 16 vCPUs (AMD EPYC).", "rev-vdW-DF2 relaxation with a search for a lower electronic state in our DFT code, 5 runs (109 atoms): 334 to 1,129 s each on 16 vCPUs (AMD EPYC 9755).", "r²SCAN+rVV10 spin–orbit single point in our DFT code (108 atoms): 15 s on one H200.", "r²SCAN+rVV10 spin–orbit single point with a search for a lower electronic state in our DFT code, 4 runs (109 atoms): 49 to 130 s each on one H100."]}